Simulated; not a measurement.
{"formula": "Sr2YCu2MnO7", "space_group": "Ima2", "property": "Bader charges", "method": {"name": "r²SCAN+U (U = 3 eV on Cu and 1.7 eV on Mn), with Bader's analysis of the density", "program": "our DFT code", "known_error": "In our tests on over 100 crystals, our DFT code's and VASP's mean charges of an element differed by 0.01 e in the median, and by about 0.3 e at most, in perchlorates, where our DFT code's match a calculation with all the electrons."}, "notes": ["A Bader charge is not an oxidation state: in a salt it's usually smaller, and in an alloy it also counts how the atoms share the space.", "Our own script averages the atoms' charges, and gives any maximum of the density on a bond between two like atoms of a non-metal or metalloid to those atoms.", "The remaining notes are on the crystal's structure and ground state.", "In our tests on ten oxides and oxychlorides of divalent Cu, the gap in r²SCAN with a U missed measured ones by 0.4 eV on average, and was from 1.0 too narrow to 0.4 too wide.", "r²SCAN+U can choose the wrong magnetic order, or give one to a crystal that really has none.", "Where Cu is beyond divalent, the gap and the moments can be false: r²SCAN with a U gave both to LaCuO₃, whose films are paramagnetic metals (Wang et al., arXiv:2504.07369, 2025)."], "values": {"mean_charges_e": {"Sr": 1.61, "Y": 2.24, "Cu": 1.11, "Mn": 1.67, "O": -1.33}, "mean_basin_volumes_Å3": {"Sr": 16.4, "Y": 11.8, "Cu": 9.5, "Mn": 11.1, "O": 13.5}}, "structure": {"cell": {"a": 23.177, "b": 5.398, "c": 5.399}, "sites": [["Sr", "8c", 0.1489, 0.0068, 0], ["Y", "4a", 0, 0, 0.0026], ["Cu", "8c", 0.0719, 0.5007, 0.0023], ["Mn", "4b", 0.25, 0.5668, 0.0448], ["O", "4b", 0.25, 0.5936, 0.3975], ["O", "8c", 0.0624, 0.2469, 0.7556], ["O", "8c", 0.0623, 0.7474, 0.7497], ["O", "8c", 0.1723, 0.007, 0.4962]], "relaxed_in": "r²SCAN+U (U = 3 eV on Cu and 1.7 eV on Mn)", "starting_structure": "a calculated one from the Materials Project"}, "ground_state": {"method": "r²SCAN+U", "program": "our DFT code", "energy_above_hull_meV_per_atom": 74, "magnetic_order": "ferrimagnetic"}, "run_times": {"this_property": ["Our DFT code, r²SCAN+U single point with Bader charges (26 atoms, 135 k-points, spin-polarised): 2.2 min on 16 vCPUs (AMD EPYC)."]}}